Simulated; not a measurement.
{"formula": "PrMgSn", "space_group": "I4/mmm", "property": "relaxed structure and formation energy", "method": {"name": "r²SCAN", "program": "our DFT code", "known_error": "On compounds of trivalent lanthanides with 4f in the core in our tests, it missed measured volumes by 1.5% and five formation enthalpies by 0.1 eV per atom on average. Its competing phases and elements may have used one too. Put on one zero, their energies agreed within 0.13 meV per atom in nine of ten, but about one magnetic run in fifty ended in another state."}, "notes": ["A learned potential took the relaxation's first steps, and DFT finished it. No distortion of lower symmetry was looked for, except any that an order of spins or orbitals brings, so the crystal may be unstable against one.", "The values with spin–orbit coupling rest on a further run, with no atom moved. All the others leave it out. The coupling's change in the states at the Fermi level is from a coarse mesh of k-points, which in our tests left it up to 0.06 per eV per atom off.", "The hull is built from a list of measured and predicted phases of these elements, in the same method. Most of those were relaxed by a learned potential and then loosely by DFT, which in a few left the potential's cell as it was.", "The states at the Fermi level are averaged over about 0.1 eV.", "The formation energy is relative to double hcp Pr, hcp Mg and grey Sn.", "Pr is calculated as trivalent, with its 4f electrons held in the core, so their moment and levels are left out. Its PAW file is pslibrary's, regenerated with an added f projector that was set by agreement with VASP.", "Holding 4f in the core leaves false steps in formation energy from one lanthanide to the next. The energy above the hull mostly cancels these steps. r²SCAN puts grey tin, the reference for Sn, about 0.1 eV per atom too far below white tin, the metal (against the real difference in Mehl et al., arXiv:2010.07168). So a metal's formation energy can be about 0.1 eV too high for each Sn atom, as our fit to measured intermetallics also finds, with a wide scatter. That changes its energy above the hull only where elemental Sn is a competing phase. A frozen 4f shell overstates the lanthanides' contraction. In our r²SCAN tests against measured cells, insulators' volumes were typically 2% too large with Pr or Nd and 1 to 2% too small with Dy to Tm, against 0.5% too large with Y, La or Lu.", "Its values with spin–orbit coupling are our DFT code's without it, plus the changes that VASP finds in r²SCAN, since our DFT code can't add it with our PAW files that hold 4f electrons in the core."], "caution": "Some of these results are doubtful; see the notes after them.", "values": {"formation_energy_eV_per_atom": -0.702, "energy_above_hull_meV_per_atom": 0, "band_gap_eV": 0.0, "states_at_fermi_level_per_eV_per_atom": 0.42, "unenhanced_sommerfeld_coefficient_mJ_per_K2_per_mol_of_atoms": 1.0, "density_g_per_cm3": 5.63, "volume_Å3_per_atom": 27.89, "magnetic_order_without_4f_moments": "none", "formation_energy_with_spin_orbit_eV_per_atom": -0.701, "band_gap_with_spin_orbit_eV": 0.0, "states_at_fermi_level_with_spin_orbit_per_eV_per_atom": 0.43, "dimensions_of_bonding": 3, "is_polar": false, "nearest_neighbours_Å": {"Mg–Sn": 3.13, "Pr–Sn": 3.25}, "neighbours": {"Pr": "5 Sn (4 at 3.25 and 1 at 3.31 Å) and 4 Mg at 3.51 Å", "Mg": "4 Sn at 3.13 Å, 4 Mg at 3.20 Å and 4 Pr at 3.51 Å", "Sn": "4 Mg at 3.13 Å and 5 Pr (4 at 3.25 and 1 at 3.31 Å)"}, "lowest_mixture_of_other_formulas": [{"formula": "Pr2MgSn2", "space_group": "P4/mbm", "share_of_atoms": 0.833, "formation_energy_eV_per_atom": -0.775, "structure_is_by_analogy": true}, {"formula": "Mg", "share_of_atoms": 0.167}], "energy_above_that_mixture_meV_per_atom": -56}, "structure": {"cell": {"a": 4.53, "c": 16.309}, "sites": [["Pr", "4e", 0, 0, 0.1647], ["Mg", "4c", 0, 0.5, 0], ["Sn", "4e", 0, 0, 0.3677]], "relaxed_in": "r²SCAN", "before_relaxation": {"source": "a calculated one from the Materials Project", "space_group": "I4/mmm", "cell": {"a": 4.529, "c": 16.297}, "sites": [["Pr", "4e", 0, 0, 0.1649], ["Mg", "4c", 0, 0.5, 0], ["Sn", "4e", 0, 0, 0.3679]]}}, "measured": ["The measured magnetic order is antiferromagnetic, in a commensurate pattern, by neutron diffraction, on a powder (Lemoine et al., Journal of Magnetism and Magnetic Materials, 2011). The calculation holds the 4f electrons of Pr in the core, and so leaves out their moments.", "A real order can be non-collinear, or repeat over a longer distance than any of the few arrangements that are calculated."], "notes_on_the_results": {"notes": ["Learned potentials relaxed some other structures of this formula and put them higher, and DFT didn't calculate them, so one may still be lower. The nearest are in space groups Pnma and P6_3/mmc, and are estimated to lie about 40 and 60 meV per atom higher.", "The relaxed crystal is itself among the listed phases, one from the Materials Project, and the Materials Project or the COD lists a sample in its space group.", "No lower state came from starting with parallel or opposed spins."]}, "run_times": {"relaxation_and_ground_state": ["The learned potential PET-OMat, first guess at the structure, which DFT may not use (6 atoms): 8 s on 4 vCPUs (Intel Xeon).", "Our DFT code, r²SCAN single point, 10 runs: from 5 s (6 atoms, 243 k-points, light settings) to 19 s (12 atoms, 128 k-points, spin-polarised, light settings) on 4 vCPUs (AMD EPYC), summing to 1.8 min.", "Our DFT code, r²SCAN single point, 2 runs (12 atoms, 128 k-points, spin-polarised, light settings): 5 to 9 s each on 16 vCPUs (AMD EPYC).", "Our DFT code, r²SCAN relaxation (6 atoms, 243 k-points, 6 steps): 15 s on 4 vCPUs (AMD EPYC).", "Our DFT code, r²SCAN single point with band energies (6 atoms, 288 k-points, bands at 128 k-points): 13 s on 4 vCPUs (AMD EPYC)."]}}